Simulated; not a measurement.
{"formula": "La6Ni2Pd", "space_group": "Immm", "property": "vacancy", "of": {"defect": "Pd vacancy", "site": ["Pd", "2d", 0.5, 0, 0.5], "charge": 0}, "method": {"name": "r²SCAN supercell, relaxed in a fixed cell", "program": "dft", "known_error": "In 25 pure metals the vacancy's energy was 0.3 eV from the measured one on average and up to 1.1 eV off; no alloy or metallic compound was checked, and of magnetic compounds only two oxides, whose O vacancies were 0.3 and 0.9 eV too high."}, "notes": ["It is in a supercell of 54 atoms that repeats every 10.3 Å.", "In the compound the chemical potential of Pd is at most its element's, and wherever it is lower, the vacancy costs less by as much.", "An element's sites are numbered in the order in which the structure lists them."], "values": {"formation_energy_with_its_atom_put_in_its_element_eV": 2.07, "the_same_with_no_atom_moved_eV": 2.18, "element_as": "fcc Pd (space group Fm-3m, ferromagnetic in r²SCAN, unlike the real metal; the moments lower that metal by about 10 meV per Pd atom)", "change_of_net_moment_muB": 0.0}, "structure": {"cell": {"a": 9.354, "b": 10.275, "c": 10.492}, "sites": [["La", "8l", 0, 0.2932, 0.1971], ["La", "8m", 0.2209, 0, 0.1651], ["La", "8n", 0.3099, 0.3267, 0], ["Ni", "4g", 0, 0.1256, 0], ["Ni", "4i", 0, 0, 0.3589], ["Pd", "2b", 0, 0.5, 0.5], ["Pd", "2d", 0.5, 0, 0.5]], "relaxed_in": "r²SCAN", "starting_structure": "a calculated one from the Alexandria database"}, "ground_state": {"method": "r²SCAN", "program": "dft", "energy_above_hull_meV_per_atom": 24, "magnetic_order": "none"}, "notes_on_the_results": {"notes": ["Of the sites that DFT relaxed, the cheapest is Pd2.", "Relaxing moves the nearest atoms: 8 La by between 0.08 Å inwards and 0.05 Å outwards.", "A learned potential (PET-OMat) gave DFT its first guesses, and found no other low minimum by pushing the atoms around this vacancy. Also relaxed: Pd1, 0.20 eV higher (its largest move is La's 0.17 Å). That comparison is only on the relaxation's coarser k-points."]}, "run_times": {"this_property": ["The learned potential PET-OMat, relaxations of a supercell with a vacancy (53 atoms, 2 defect positions): 33 s on 16 vCPUs (AMD EPYC).", "r²SCAN relaxation in a fixed cell, 3 runs (9 k-points, 5 steps): from 31 s (54 atoms) to 40 s (53 atoms) on 16 vCPUs (AMD EPYC), summing to 1.7 min.", "r²SCAN single point, 8 runs: from 25 s (53 atoms, 9 k-points) to 3.0 min (18 atoms, 360 k-points) on 16 vCPUs (AMD EPYC), summing to 12 min.", "r²SCAN single point (18 atoms, 3×3×3 k-mesh): 23 s on 4 vCPUs (AMD EPYC).", "Together these used 3.7 vCPU-hours.", "Its runs, timed or not, include those on the perfect crystal, but not any shared ones behind its element's energy."]}}